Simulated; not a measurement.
{"formula": "CoGa4Al", "space_group": "I4/mcm", "property": "orbital make-up of the electronic states", "method": {"name": "r²SCAN, with Löwdin's projections of the states", "program": "our DFT code", "known_error": "In our tests on 61 crystals, our DFT code and VASP agreed within 0.05 eV on a centre and 1 point on a share nine times in ten, but another choice of orbitals often changes a share by 10 to 60% of itself, and typically moves a centre by 0.1 eV, or by 0.3 for an early metal's d and 0.7 for a metal's p."}, "notes": ["Our DFT code projects the states on free atoms' orbitals, made orthogonal by Löwdin's method, and our own script averages over energy, so counts and shares are approximate.", "A shell's centre is the mean energy of the middle 80% of its filled states, over all its element's atoms, and its marks are the means around their 10% and 90% points. Its count includes its share of the bonds, so a formally empty shell has one too.", "Energies are from the Fermi level, and states are counted down to −12 eV, or −17 for Ga 4s, Ga 4p and Al 3p. A shell may have gaps between its marks, so its centre is a mean and needn't be a level. Weight in a distant band can pull a mark far out, and the centre too.", "Densities of states are of both spins, and are converged to about 5%, except beside narrow peaks and in dips. Those at the Fermi level are averaged over about 0.1 eV, so beside a steep edge they take in its tail.", "The rest of the states lies in shells that aren't named, such as most elements' outer s, or in no orbital, as between the atoms. Most metals' empty p shells aren't projected on, so their neighbours' counts and shares take in part of that weight.", "The remaining notes are on the crystal's structure and ground state.", "r²SCAN puts the magnetic metals Cr, Fe and Co too low in energy beside many of their compounds, so one that has been made can seem unstable, most of all where that element is among its competing phases."], "structure": {"cell": {"a": 6.283, "c": 9.33}, "sites": [["Co", "4a", 0, 0, 0.25], ["Ga", "16l", 0.1554, 0.6554, 0.1441], ["Al", "4c", 0, 0, 0]], "relaxed_in": "r²SCAN", "starting_structure": "a calculated one from the Alexandria database"}, "values": {"filled_shells": {"Co 3d": {"electrons_per_atom": 8.0, "centre_eV": -1.76, "lower_mark_eV": -3.4, "upper_mark_eV": -0.7}, "Ga 4s": {"electrons_per_atom": 1.1, "centre_eV": -6.25, "lower_mark_eV": -10.4, "upper_mark_eV": -1.9}, "Ga 4p": {"electrons_per_atom": 2.1, "centre_eV": -3.94, "lower_mark_eV": -9.1, "upper_mark_eV": -0.7}, "Al 3p": {"electrons_per_atom": 2.0, "centre_eV": -4.52, "lower_mark_eV": -9.3, "upper_mark_eV": -1.4}}, "states_at_the_fermi_level_per_eV_per_atom": 0.38, "mean_states_per_eV_per_atom_in_ranges_from_the_fermi_level": {"−1.5 to 0 eV": 0.65, "−0.3 to 0 eV": 0.47, "0 to 0.3 eV": 0.29, "0 to 1.5 eV": 0.24}, "shares_at_the_fermi_level_percent": {"Ga 4p": 50, "Co 3d": 24, "Ga 4s": 12, "Al 3p": 5, "the rest": 8}, "states_at_the_fermi_level_per_eV_per_atom_of_its_element": {"Co 3d": 0.56, "Ga 4s": 0.072, "Ga 4p": 0.29, "Al 3p": 0.12}}, "ground_state": {"method": "r²SCAN", "program": "our DFT code", "energy_above_hull_meV_per_atom": 36, "magnetic_order": "none"}, "notes_on_the_results": {"notes": ["Within 1.5 eV of the Fermi level the density of states, per eV and atom and averaged over about 0.1 eV, is highest (1.00) at −1.35 eV. It stays above half of that from −2.58 to −0.58 eV, which reaches beyond those 1.5 eV. Within 1.5 eV of the Fermi level it is lowest (0.11) at +0.70 eV."]}, "run_times": {"this_property": ["Our DFT code, r²SCAN single point with density of states (12 atoms, 8×8×8 k-mesh, 14×14×14 k-mesh for the density of states): 27 s on 16 vCPUs (AMD EPYC)."]}}